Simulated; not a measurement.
{"material": "Pm-3n Cr₃Si(100) on P4/mmm BaNb₇O₉(001)", "family": "joints between two conductors", "design": {"substrate": "BaNb7O9", "film": "Cr3Si", "fit": 1}, "method": "One abrupt interface between two stoichiometric slabs in vacuum, at 0 K, with the film strained to the substrate. Indices are on the axes of each space group's standard setting. Each crystal was relaxed beforehand in r²SCAN+rVV10 in VASP. The learned potential PET-MAD ranked its faces and endings, and with D3 chose the arrangement, and but for magnetic metals and some other magnets set the film's thinning and inner displacements and each slab's far face, which DFT holds as they are. r²SCAN+rVV10 in our DFT code (PAW, 480 eV, dipole correction) relaxed up to 6 Å on each side of the interface, and the same atoms of each slab alone, for up to three pairs of endings. The values are those of the pair with the highest work of separation less the cost of its two cuts, which is the potential's less what the bare slabs gain in DFT.", "check_against_measurements": {"summary": "The works were compared with published values for 30 pairs. The 6 pairs of solid elements, whose values rest on estimated surface energies, were 0.27 J/m² off (root mean square), but the 24 of a metal on a carbide, nitride or boride, mostly measured as liquid drops and then raised by 28% (the median by which the solid metals' calculated surface energies exceed their liquids' measured surface tensions), were 1.3 J/m² too high on average, and their differences hardly beat predicting none (1.15 against 1.26 J/m²). The work functions of 41 faces, nearly all of elements, were 0.31 eV off, and 0.11 eV too low on average. Works between other compounds, and the distance, are unchecked. About a fifth of the library was added after this comparison: most of its magnets, ordered alloys and semimetals, every crystal of over 24 atoms, and those with Pr, Nd or a noble gas.", "properties": {"work of separation": {"bar": "missed, with an error in a change of 1.18 J/m², against a bar of 0.45 and 1.44 for predicting no change", "least_change_taken_as_resolved": "1.45 J/m²"}, "contact potential": {"bar": "missed, with an error in a change of 0.41 eV, against a bar of 0.30 and 0.82 for predicting no change", "least_change_taken_as_resolved": "0.45 eV"}}}, "warnings": ["Nothing tests how far the two crystals would react in time, or whether this interface could be grown. Other faces, endings or oxygen contents can give very different values."], "caution": "Some of these results are doubtful; see the notes after them.", "substrate": {"formula": "BaNb7O9", "space_group": "P4/mmm", "lattice_lengths_A": [4.191, 4.191, 12.408], "face": "(001)", "cells_in_the_ending": 1, "outer_planes_before_relaxing": "NbO₂, Nb₂O at 2.1 Å", "on_the_relaxed_bare_face": "each element's outermost atom lies at a depth of 0.0 Å for O, 0.1 Å for Nb and 10.2 Å for Ba", "bare_work_function_eV": 3.03}, "film": {"formula": "Cr3Si", "space_group": "Pm-3n", "lattice_lengths_A": [4.466, 4.466, 4.466], "face": "(100)", "cells_in_the_ending": 1, "outer_planes_before_relaxing": "Cr, Cr₂Si at 1.1 Å, Cr at 2.2 Å", "on_the_relaxed_bare_face": "each element's outermost atom lies at a depth of 0.0 Å for Cr and 0.8 Å for Si", "note": "The lattice lengths are the unstrained crystal's, and the bare levels the strained film's.", "bare_work_function_eV": 4.18}, "fit": "4 cells of Cr₃Si(100) on 5 of BaNb₇O₉(001), with [001] along [120], in 87.8 Å² and 181 atoms; the film is strained by +4.9% and +4.9% in the plane and −2.4% along its normal", "values": {"work_of_separation_J_per_m2": 2.02, "shortest_distance_across_A": 1.88, "contact_potential_eV": 1.15}, "standard_errors": {}, "definitions": {"work_of_separation_J_per_m2": "The energy to part the interface into two relaxed slabs, with the film still strained.", "shortest_distance_across_A": "The shortest distance between an atom of the substrate and one of the film.", "contact_potential_eV": "The film's work function less the substrate's, on the bare faces that join."}, "search": ["the learned potential PET-MAD, with D3's dispersion, relaxed 32 placings of 4 pairs of endings, and has a work of separation of 1.86 J/m² for this one", "BaNb₇O₉ ends, before relaxing and in one cell of its face, in NbO₂, Nb₂O at 2.1 Å", "Cr₃Si ends, before relaxing and in one cell of its face, in Cr, Cr₂Si at 1.1 Å, Cr at 2.2 Å"], "other_endings": ["in the same DFT with BaNb₇O₉ ending in BaO, NbO₂ at 2.0 Å, which ranks 0.22 J/m² behind: contact potential +2.96 eV and work of separation 1.80 J/m², with a bare work function of 1.22 eV for BaNb₇O₉ and Cr–O nearest across (its joined cell's furthest atom, of Cr, moved 1.07 Å)", "in the same DFT with Cr₃Si ending in Cr₂Si, Cr at 1.1 Å, Cr₂Si at 2.2 Å, which ranks 0.50 J/m² behind: contact potential +1.41 eV and work of separation 1.59 J/m², with a bare work function of 4.44 eV for Cr₃Si and Cr–O nearest across (its joined cell's furthest atom, of Cr, moved 0.31 Å)"], "bonding": "shortest distance across 1.88 Å (Cr–O, the film's atom first); contacts within 1.17 times their covalent radii and 0.7 Å of both atoms' shortest: Cr–O 4.6 per nm² at 1.88–2.10 Å, Cr–Nb 11.4 per nm² at 2.51–3.30 Å, Si–Nb 2.3 per nm² at 2.61–2.84 Å", "structure": {"cell_A": [[4.191, 8.382, 0.0], [-8.382, 4.191, 0.0], [0.0, 0.0, 38.4]], "symbols": "Ba O O O Nb Nb Nb O Nb O O O Nb Nb Nb O O Ba O O O Nb Nb Nb O Nb O O O Nb Nb Nb O O Ba O O O Nb Nb Nb O Nb O O O Nb Nb Nb O O Ba O O O Nb Nb Nb O Nb O O O Nb Nb Nb O O Ba O O O Nb Nb Nb O Nb O O O Nb Nb Nb O O Cr Cr Si Cr Cr Cr Si Cr Cr Cr Si Cr Cr Cr Si Cr Cr Cr Si Cr Cr Cr Si Cr Cr Cr Si Cr Cr Cr Si Cr Cr Cr Si Cr Cr Cr Si Cr Cr Cr Si Cr Cr Cr Si Cr Cr Cr Si Cr Cr Cr Si Cr Cr Cr Si Cr Cr Cr Si Cr Cr Cr Si Cr Cr Cr Si Cr Cr Cr Si Cr Cr Cr Si Cr Cr Cr Si Cr Cr Cr Si Cr Cr Cr Si Cr Cr Cr Si Cr", "substrate_atoms": 85, "positions_from_the_learned_potential_A": [[-4.19, 4.19, 7.28], [-2.1, 6.29, 7.17], [-4.19, 6.29, 9.11], [-2.1, 4.19, 9.11], [-2.1, 6.29, 9.22], [-4.19, 6.28, 11.21], [-2.09, 4.19, 11.21], [-4.19, 4.19, 11.3], [-2.09, 6.28, 13.39], [-4.19, 6.28, 13.36], [-2.1, 4.19, 13.34], [-4.18, 4.2, 15.44], [-4.25, 6.28, 15.51], [-2.07, 4.22, 15.48], [-1.99, 6.3, 17.96], [-4.18, 6.24, 17.53], [-1.89, 4.21, 17.52], [-4.19, 8.38, 7.28], [-2.1, 10.48, 7.17], [-4.19, 10.48, 9.11], [-2.1, 8.38, 9.11], [-2.1, 10.48, 9.22], [-4.19, 10.48, 11.21], [-2.09, 8.38, 11.21], [-4.19, 8.38, 11.3], [-2.11, 10.48, 13.42], [-4.19, 10.49, 13.36], [-2.11, 8.39, 13.34], [-4.18, 8.37, 15.42], [-4.1, 10.46, 15.52], [-2.07, 8.46, 15.49], [-1.97, 10.61, 17.5], [-4.14, 10.26, 17.56], [-2.12, 8.38, 17.51], [-8.38, 4.19, 7.28], [-6.29, 6.29, 7.17], [-0.0, 2.1, 9.11], [-6.29, 4.19, 9.11], [-6.29, 6.29, 9.22], [-0.0, 2.09, 11.21], [-6.28, 4.19, 11.21], [-4.19, 12.57, 11.3], [-6.28, 6.28, 13.41], [0.01, 2.08, 13.34], [-6.3, 4.19, 13.36], [4.18, 8.38, 15.49], [0.01, 2.11, 15.46], [-6.3, 4.2, 15.51], [-6.4, 6.29, 17.6], [-0.08, 2.25, 17.54], [-6.36, 4.22, 17.63], [0.0, 4.19, 7.28], [2.09, 6.29, 7.17], [-0.0, 6.29, 9.11], [2.09, 4.19, 9.11], [2.1, 6.29, 9.22], [-0.0, 6.28, 11.21], [-6.28, 8.38, 11.21], [0.0, 4.19, 11.3], [2.1, 6.3, 13.36], [0.01, 6.3, 13.31], [-6.28, 8.38, 13.3], [0.01, 4.2, 15.35], [0.01, 6.29, 15.46], [-6.28, 8.29, 15.43], [2.13, 6.11, 17.96], [0.06, 6.24, 17.43], [2.01, 4.15, 17.42], [0.0, 8.38, 7.28], [-2.1, 2.1, 7.17], [-4.19, 2.1, 9.11], [2.09, 8.38, 9.11], [-2.1, 2.1, 9.22], [-0.0, 10.48, 11.21], [2.1, 8.38, 11.21], [0.0, 8.38, 11.3], [-2.09, 2.09, 13.4], [-4.19, 2.1, 13.32], [2.11, 8.39, 13.35], [0.01, 8.39, 15.43], [-0.03, 10.49, 15.44], [2.09, 8.36, 15.5], [-2.15, 2.08, 17.85], [-4.15, 2.23, 17.46], [2.04, 8.3, 17.53], [-7.3, 5.81, 31.01], [-6.1, 8.22, 31.01], [-1.46, 1.78, 31.23], [-0.41, 3.87, 30.21], [-0.42, 1.26, 29.0], [-6.68, 4.39, 29.0], [-6.7, 7.02, 29.0], [-0.41, 3.88, 28.02], [-7.23, 5.95, 26.85], [-6.16, 8.09, 26.85], [-1.46, 1.78, 26.84], [-0.41, 3.87, 25.77], [-0.39, 1.25, 24.68], [-6.71, 4.41, 24.68], [-6.7, 7.02, 24.68], [-0.41, 3.88, 23.65], [-7.21, 5.97, 22.5], [-6.19, 8.07, 22.54], [-1.44, 1.81, 22.52], [-0.41, 3.87, 21.29], [-0.28, 1.18, 20.39], [-6.77, 4.51, 20.29], [-6.7, 7.07, 20.29], [-0.49, 3.82, 19.11], [-5.2, 10.0, 31.01], [-4.0, 12.41, 31.01], [0.64, 5.97, 31.23], [1.69, 8.06, 30.21], [1.67, 5.45, 29.0], [-4.58, 8.58, 29.0], [-4.6, 11.21, 29.0], [1.68, 8.07, 28.02], [-5.13, 10.14, 26.85], [-4.07, 12.28, 26.85], [0.64, 5.97, 26.84], [1.68, 8.06, 25.77], [1.7, 5.44, 24.68], [-4.62, 8.6, 24.68], [-4.6, 11.21, 24.68], [1.69, 8.06, 23.69], [-5.14, 10.17, 22.53], [-4.08, 12.26, 22.49], [0.61, 5.97, 22.52], [1.69, 8.08, 21.46], [1.69, 5.48, 20.41], [-4.73, 8.56, 20.52], [-4.63, 11.17, 20.28], [1.81, 8.29, 19.42], [-3.11, 3.71, 31.01], [-1.9, 6.13, 31.01], [-5.65, 3.87, 31.23], [-4.6, 5.97, 30.21], [-4.62, 3.36, 29.0], [-2.49, 2.3, 29.0], [-2.51, 4.92, 29.0], [-4.6, 5.97, 28.02], [-3.04, 3.86, 26.85], [-1.97, 5.99, 26.85], [-5.65, 3.88, 26.84], [-4.6, 5.97, 25.77], [-4.58, 3.34, 24.68], [-2.52, 2.31, 24.68], [-2.5, 4.92, 24.68], [-4.61, 5.96, 23.68], [-3.05, 3.88, 22.53], [-1.97, 5.96, 22.52], [-5.7, 3.85, 22.47], [-4.62, 5.93, 21.44], [-4.4, 3.27, 20.48], [-2.53, 2.33, 20.41], [-2.49, 4.91, 20.31], [-4.37, 6.37, 19.4], [-1.01, 7.9, 31.01], [0.19, 10.32, 31.01], [-3.55, 8.07, 31.23], [-2.51, 10.16, 30.21], [-2.52, 7.55, 29.0], [-0.39, 6.49, 29.0], [-0.41, 9.11, 29.0], [-2.51, 10.16, 28.02], [-0.94, 8.05, 26.85], [0.12, 10.18, 26.85], [-3.55, 8.07, 26.84], [-2.51, 10.16, 25.77], [-2.49, 7.54, 24.68], [-0.42, 6.5, 24.68], [-0.41, 9.11, 24.68], [-2.5, 10.17, 23.58], [-0.93, 8.07, 22.51], [0.09, 10.17, 22.5], [-3.55, 8.1, 22.56], [-2.51, 10.15, 21.1], [-2.45, 7.44, 20.52], [-0.42, 6.48, 20.31], [-0.42, 9.06, 20.26], [-3.18, 9.14, 19.13]], "relaxed_positions_A": [[-4.19, 4.19, 7.28], [-2.1, 6.29, 7.17], [-4.19, 6.29, 9.11], [-2.1, 4.19, 9.11], [-2.1, 6.29, 9.22], [-4.19, 6.28, 11.21], [-2.09, 4.19, 11.21], [-4.19, 4.19, 11.3], [-2.09, 6.27, 13.41], [-4.19, 6.29, 13.34], [-2.1, 4.18, 13.32], [-4.18, 4.19, 15.44], [-4.18, 6.27, 15.48], [-2.08, 4.21, 15.46], [-2.0, 6.22, 17.83], [-4.19, 6.18, 17.53], [-2.04, 4.15, 17.46], [-4.19, 8.38, 7.28], [-2.1, 10.48, 7.17], [-4.19, 10.48, 9.11], [-2.1, 8.38, 9.11], [-2.1, 10.48, 9.22], [-4.19, 10.48, 11.21], [-2.09, 8.38, 11.21], [-4.19, 8.38, 11.3], [-2.09, 10.48, 13.4], [-4.19, 10.47, 13.32], [-2.09, 8.38, 13.33], [-4.19, 8.36, 15.47], [-4.18, 10.46, 15.47], [-2.09, 8.4, 15.46], [-2.07, 10.59, 17.48], [-4.19, 10.43, 17.45], [-2.11, 8.37, 17.46], [-8.38, 4.19, 7.28], [-6.29, 6.29, 7.17], [-0.0, 2.1, 9.11], [-6.29, 4.19, 9.11], [-6.29, 6.29, 9.22], [-0.0, 2.09, 11.21], [-6.28, 4.19, 11.21], [-4.19, 12.57, 11.3], [-6.29, 6.3, 13.41], [0.0, 2.1, 13.35], [-6.29, 4.2, 13.33], [4.19, 8.38, 15.47], [-0.03, 2.09, 15.49], [-6.28, 4.19, 15.45], [-6.34, 6.2, 17.87], [-0.06, 2.25, 17.55], [-6.35, 4.19, 17.49], [0.0, 4.19, 7.28], [2.09, 6.29, 7.17], [-0.0, 6.29, 9.11], [2.09, 4.19, 9.11], [2.1, 6.29, 9.22], [-0.0, 6.28, 11.21], [-6.28, 8.38, 11.21], [0.0, 4.19, 11.3], [2.09, 6.28, 13.41], [0.0, 6.29, 13.34], [-6.29, 8.38, 13.34], [0.0, 4.18, 15.43], [0.01, 6.27, 15.49], [-6.29, 8.35, 15.49], [2.13, 6.16, 17.84], [0.04, 6.26, 17.51], [1.93, 4.1, 17.5], [0.0, 8.38, 7.28], [-2.1, 2.1, 7.17], [-4.19, 2.1, 9.11], [2.09, 8.38, 9.11], [-2.1, 2.1, 9.22], [-0.0, 10.48, 11.21], [2.1, 8.38, 11.21], [0.0, 8.38, 11.3], [-2.08, 2.08, 13.41], [-4.18, 2.1, 13.33], [2.1, 8.38, 13.35], [0.01, 8.37, 15.47], [-0.0, 10.47, 15.46], [2.1, 8.37, 15.5], [-2.16, 2.09, 17.93], [-4.18, 2.16, 17.49], [2.12, 8.34, 17.53], [-6.85, 5.72, 31.07], [-5.65, 8.13, 31.07], [-1.01, 1.69, 31.29], [0.04, 3.78, 30.27], [0.02, 1.17, 29.06], [-6.23, 4.3, 29.06], [-6.25, 6.93, 29.06], [0.04, 3.79, 28.08], [-6.78, 5.86, 26.91], [-5.71, 8.0, 26.91], [-1.01, 1.69, 26.9], [0.04, 3.78, 25.83], [0.06, 1.16, 24.74], [-6.26, 4.32, 24.74], [-6.25, 6.93, 24.74], [0.04, 3.79, 23.67], [-6.76, 5.9, 22.56], [-5.75, 7.98, 22.6], [-0.99, 1.72, 22.57], [0.04, 3.78, 21.34], [0.12, 1.15, 20.41], [-6.32, 4.41, 20.39], [-6.24, 7.0, 20.35], [0.14, 3.61, 19.14], [-4.76, 9.91, 31.07], [-3.55, 12.32, 31.07], [1.09, 5.88, 31.29], [2.13, 7.98, 30.27], [2.12, 5.36, 29.06], [-4.14, 8.49, 29.06], [-4.15, 11.12, 29.06], [2.13, 7.98, 28.08], [-4.69, 10.05, 26.91], [-3.62, 12.19, 26.91], [1.09, 5.88, 26.9], [2.13, 7.97, 25.83], [2.15, 5.35, 24.74], [-4.17, 8.51, 24.74], [-4.15, 11.12, 24.74], [2.13, 7.97, 23.7], [-4.69, 10.11, 22.57], [-3.64, 12.18, 22.53], [1.05, 5.87, 22.54], [2.15, 8.01, 21.5], [2.19, 5.41, 20.46], [-4.24, 8.49, 20.54], [-4.16, 11.12, 20.28], [2.18, 8.13, 19.47], [-2.66, 3.62, 31.07], [-1.46, 6.04, 31.07], [-5.2, 3.78, 31.29], [-4.15, 5.88, 30.27], [-4.17, 3.27, 29.06], [-2.04, 2.21, 29.06], [-2.06, 4.83, 29.06], [-4.15, 5.88, 28.08], [-2.59, 3.77, 26.91], [-1.52, 5.9, 26.91], [-5.2, 3.79, 26.9], [-4.15, 5.88, 25.83], [-4.14, 3.25, 24.74], [-2.07, 2.22, 24.74], [-2.06, 4.83, 24.74], [-4.16, 5.87, 23.7], [-2.59, 3.79, 22.57], [-1.52, 5.84, 22.57], [-5.24, 3.76, 22.54], [-4.15, 5.85, 21.49], [-4.04, 3.25, 20.45], [-2.1, 2.27, 20.43], [-2.05, 4.8, 20.29], [-4.12, 6.12, 19.44], [-0.56, 7.82, 31.07], [0.64, 10.23, 31.07], [-3.1, 7.98, 31.29], [-2.06, 10.07, 30.27], [-2.07, 7.46, 29.06], [0.06, 6.4, 29.06], [0.04, 9.02, 29.06], [-2.06, 10.07, 28.08], [-0.49, 7.96, 26.91], [0.57, 10.09, 26.91], [-3.1, 7.98, 26.9], [-2.06, 10.07, 25.83], [-2.04, 7.45, 24.74], [0.02, 6.41, 24.74], [0.04, 9.02, 24.74], [-2.04, 10.1, 23.62], [-0.48, 7.95, 22.57], [0.56, 10.07, 22.55], [-3.1, 8.03, 22.61], [-2.05, 10.09, 21.21], [-1.99, 7.29, 20.6], [0.1, 6.38, 20.3], [0.02, 9.0, 20.33], [-2.43, 8.82, 19.26]], "largest_force_eV_per_A": 0.069}, "notes_on_the_results": {"warnings": ["The joined cell has rearranged, moving an atom of Cr in Cr₃Si by 1.3 Å, and another search could end elsewhere."]}, "run_times": ["structure search with the learned potential PET-MAD and D3 (181 atoms): 236 s on 16 vCPUs (AMD EPYC).", "r²SCAN+rVV10 relaxation of a slab in our DFT code, 8 runs (85 to 181 atoms): 96 to 2,951 s each on 16 vCPUs (AMD EPYC, Intel Xeon).", "r²SCAN+rVV10 single point of a slab in our DFT code, 7 runs (85 to 181 atoms): 84 to 840 s each on 16 vCPUs (Intel Xeon)."]}